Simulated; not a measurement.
{"material": "amorphous SiO₂/largely crystalline HfO₂ with an oxide layer of 75% Ag and 25% B", "family": "dipole layers between amorphous silica and largely crystalline hafnia", "design": {"dopant": "B", "codopant": "Ag", "share": 75}, "added_cations_1e14_per_cm2": {"Ag": 5.44, "B": 1.81}, "method": "Learned potentials made this structure. NEP89 quenched the two films, and PET-MAD relaxed them, and then, with every mass set to 25 u, melted the middle of the stack at 5000 K, held it at 3200 K for 4.5 ps, cooled it to 1400 K in 9 ps and then to 100 K, and relaxed it. r²SCAN at 500 eV (PAW, Γ point, dipole correction) then relaxed it for up to 12 steps, towards 0.12 eV/Å. Atoms tagged 0 stayed where the potentials put them, and those tagged 2 moved as one body. The undoped stacks' and crystalline oxides' values were calculated beforehand in the DFT code, with the same PAW files. A threshold shift is the vacuum step of a blank, which is the same stack with a layer of HfO₂, less this stack's.", "check_against_measurements": "This method missed its check: for six elements, differences between mean shifts were 0.32 V off, where 0.25 was allowed and predicting no change gives 0.44. That supports a large change's direction, and not its size. The other quantities are unchecked. No measured shift was compared for Ag. No measured shift was compared for B.", "limits": "There is no silicon channel, gate metal or fixed charge, and the layer was put at the interface by hand. The potentials have no explicit long-range electrostatics. PET-MAD's energies favour large dipoles more than r²SCAN's do, so it probably exaggerates differences between layers. The slab's free faces can set its gap. The melt's height is fixed by an assumed volume for each oxide, which the added thickness mostly repeats.", "note": "This is one small glass. Its step scatters from glass to glass by 0.6 to 1.2 V, depending on the layer, so only the mean of many is a prediction. A state's shares are as the DFT code divides it among the atoms, and another division would give other shares.", "zero_of_the_shifts": "The blank only adds HfO₂ to HfO₂, which should shift nothing, yet its vacuum step lies 0.26 ± 0.05 V from that of the stack with no layer, for an unknown cause. So the zero of these shifts is unsure by about that much, and those from the blank were mostly more negative than the measured ones.", "threshold_shift_of_all_cells_V": {"mean": -0.777, "standard_error": 0.094, "cells": 124, "mean_from_the_stack_with_no_layer": -0.51}, "r2SCAN": {"vacuum_step_hafnia_less_silica_eV": -1.475, "slab_gap_eV": 2.546, "highest_filled_state_shares": {"O": 0.37, "Si": 0.02, "Hf": 0.0, "Ag": 0.6, "B": 0.0}, "lowest_empty_state_shares": {"O": 0.4, "Si": 0.04, "Hf": 0.09, "Ag": 0.47, "B": 0.0}, "threshold_shift_V": 0.373, "largest_force_left_eV_per_angstrom": 0.714, "dopants": {"Ag": {"effective_coordination_number": 2.95, "oxygen_bond_angstrom": 2.277, "share_of_its_oxygens_on_Si": 0.57, "share_of_its_oxygens_on_Hf": 0.5}, "B": {"effective_coordination_number": 1.98, "oxygen_bond_angstrom": 1.261, "share_of_its_oxygens_on_Si": 0.0, "share_of_its_oxygens_on_Hf": 0.75}}, "Si_O_Si_bridges": 44, "oxygens_on_one_Si": 8, "O_O_bonds": 0}, "structure_from_the_learned_potentials": {"cell_angstrom": [10.5, 10.5, 28.0], "elements": "O Si O Si O O Si Si O Si O Si O O O O Si O O O O Si Si O O O Si O O O O O Si O O O O Si O O O O Si O O Si Si Si O O O Si O O Si O O O O O O Si Si O O O O O Si Si Si Si O O O O O Hf O Hf O Hf O O O O Hf O O O Hf O O O Hf Hf O O O O O Hf O O O Hf O O O O O Hf Hf Hf Hf Hf Hf O O Hf O O O O Hf Hf O Hf O O Hf O Hf O O O O Hf Hf Hf O O O O Ag B O Ag O Ag B O O Ag Ag O O Ag", "tags": "11000111100000111010100001100110101010001001010000001100100111111111110012121112111122121221121111122122122212211212212221221212222211112212121111111111111111", "positions_angstrom": [[1.804, 10.385, 12.902], [6.503, 2.343, 10.908], [5.775, 4.204, 5.288], [0.482, 7.724, 5.931], [7.397, 4.171, 7.298], [2.949, 3.75, 9.706], [5.607, 10.166, 10.59], [4.521, 7.58, 11.461], [8.035, 2.262, 11.537], [7.151, 4.893, 5.851], [1.87, 5.605, 8.166], [2.647, 4.184, 8.177], [4.549, 8.046, 6.189], [10.038, 4.964, 7.163], [6.814, 2.523, 9.34], [7.603, 5.269, 10.033], [6.533, 6.419, 9.518], [0.224, 9.252, 5.387], [7.56, 7.684, 9.476], [6.677, 8.81, 7.302], [5.836, 0.971, 11.473], [1.114, 0.074, 5.839], [10.056, 5.0, 5.531], [2.691, 8.866, 8.092], [0.391, 0.531, 7.208], [3.118, 4.307, 12.352], [3.553, 3.323, 11.161], [0.072, 7.45, 7.507], [1.223, 1.496, 5.058], [10.145, 6.092, 9.648], [0.258, 1.606, 11.704], [8.544, 4.627, 5.027], [2.928, 9.346, 9.623], [0.797, 4.043, 5.051], [2.945, 1.827, 11.441], [3.434, 2.932, 5.342], [6.898, 10.161, 9.621], [5.918, 7.465, 6.82], [4.088, 4.281, 7.441], [10.306, 6.548, 5.049], [4.168, 7.044, 12.936], [8.363, 1.619, 7.393], [0.286, 5.98, 8.187], [9.78, 3.733, 10.428], [2.669, 10.062, 5.893], [0.487, 7.151, 15.884], [9.507, 0.617, 8.015], [7.537, 9.067, 8.648], [5.611, 6.534, 8.112], [2.092, 7.518, 5.879], [8.942, 9.605, 8.12], [4.738, 3.371, 6.245], [9.37, 5.731, 12.121], [9.648, 1.236, 9.504], [7.131, 2.637, 7.782], [1.788, 3.089, 7.305], [0.026, 6.488, 14.445], [5.706, 2.26, 7.015], [6.842, 6.506, 5.883], [8.801, 8.076, 13.253], [4.307, 10.211, 9.637], [9.527, 2.18, 10.807], [9.044, 6.506, 13.55], [5.396, 6.465, 10.666], [5.234, 3.348, 11.19], [3.202, 8.043, 10.598], [5.493, 8.901, 11.587], [1.756, 10.289, 10.236], [1.697, 0.782, 11.581], [9.16, 5.22, 10.594], [1.808, 2.898, 5.667], [3.081, 8.616, 6.527], [0.838, 5.906, 16.923], [1.937, 9.03, 22.969], [8.868, 2.718, 18.915], [5.437, 9.028, 22.965], [5.439, 5.504, 19.327], [0.072, 6.864, 18.823], [3.794, 8.319, 17.302], [3.688, 2.631, 22.531], [1.945, 2.757, 19.152], [3.654, 1.624, 18.847], [6.954, 2.972, 17.295], [1.778, 8.031, 18.798], [3.69, 4.1, 21.14], [7.19, 4.099, 21.149], [5.38, 4.23, 17.767], [1.946, 6.587, 22.914], [1.986, 0.234, 19.28], [0.187, 4.103, 21.153], [7.187, 2.626, 22.536], [8.942, 8.071, 19.12], [5.382, 0.224, 19.284], [8.937, 6.586, 22.921], [3.69, 6.943, 18.81], [0.206, 1.63, 18.819], [8.893, 0.083, 15.467], [5.478, 7.996, 19.099], [1.88, 5.509, 19.306], [1.941, 3.779, 22.961], [7.192, 1.374, 20.95], [5.453, 9.468, 17.624], [3.696, 6.628, 20.955], [0.18, 1.377, 20.955], [0.251, 3.294, 17.396], [5.44, 5.218, 21.437], [0.185, 9.349, 21.155], [7.19, 6.627, 20.958], [8.945, 2.604, 15.638], [3.686, 9.348, 21.148], [8.936, 3.778, 22.969], [8.703, 3.975, 17.361], [2.024, 4.247, 17.732], [3.689, 7.88, 22.542], [2.088, 9.538, 17.478], [0.187, 7.882, 22.549], [8.938, 5.219, 21.445], [5.455, 9.918, 15.378], [5.439, 1.335, 22.901], [7.188, 7.879, 22.545], [3.686, 1.374, 20.949], [8.935, 0.25, 19.275], [7.19, 9.346, 21.151], [5.439, 6.584, 22.915], [8.819, 9.561, 17.566], [0.186, 2.631, 22.539], [1.584, 8.334, 15.767], [5.438, 10.462, 21.432], [0.19, 6.629, 20.963], [8.936, 9.03, 22.973], [1.936, 10.466, 21.438], [5.435, 3.776, 22.962], [7.21, 6.89, 18.77], [3.74, 5.546, 17.375], [3.663, 3.077, 17.295], [9.078, 5.432, 19.025], [1.936, 1.339, 22.906], [8.936, 10.466, 21.439], [7.099, 1.625, 18.878], [1.941, 5.219, 21.439], [5.368, 2.784, 19.204], [8.934, 1.336, 22.912], [3.672, 0.315, 17.287], [7.116, 5.433, 17.345], [5.977, 6.259, 13.808], [5.385, 0.674, 15.111], [7.151, 8.299, 17.245], [1.82, 5.958, 12.956], [7.138, 0.275, 17.427], [0.006, 9.294, 13.11], [8.906, 1.351, 15.516], [7.922, 5.774, 14.412], [0.247, 0.098, 17.418], [4.335, 3.499, 13.935], [2.831, 8.595, 13.838], [5.364, 1.89, 14.878], [9.874, 7.828, 16.868], [7.132, 8.879, 14.332]]}, "structure_after_r2SCAN": {"cell_angstrom": [10.5, 10.5, 28.0], "elements": "O Si O Si O O Si Si O Si O Si O O O O Si O O O O Si Si O O O Si O O O O O Si O O O O Si O O O O Si O O Si Si Si O O O Si O O Si O O O O O O Si Si O O O O O Si Si Si Si O O O O O Hf O Hf O Hf O O O O Hf O O O Hf O O O Hf Hf O O O O O Hf O O O Hf O O O O O Hf Hf Hf Hf Hf Hf O O Hf O O O O Hf Hf O Hf O O Hf O Hf O O O O Hf Hf Hf O O O O Ag B O Ag O Ag B O O Ag Ag O O Ag", "tags": "11000111100000111010100001100110101010001001010000001100100111111111110012121112111122121221121111122122122212211212212221221212222211112212121111111111111111", "positions_angstrom": [[1.456, 10.438, 12.798], [6.482, 2.398, 10.911], [5.775, 4.204, 5.288], [0.482, 7.724, 5.931], [7.397, 4.171, 7.298], [2.928, 3.691, 9.687], [5.6, 10.222, 10.544], [4.488, 7.641, 11.461], [8.028, 2.358, 11.54], [7.151, 4.893, 5.851], [1.87, 5.605, 8.166], [2.647, 4.184, 8.177], [4.549, 8.046, 6.189], [10.038, 4.964, 7.163], [6.813, 2.516, 9.339], [7.483, 5.237, 9.882], [6.467, 6.455, 9.516], [0.224, 9.252, 5.387], [7.517, 7.701, 9.501], [6.677, 8.81, 7.302], [5.864, 0.996, 11.461], [1.114, 0.074, 5.839], [10.056, 5.0, 5.531], [2.691, 8.866, 8.092], [0.391, 0.531, 7.208], [3.021, 4.393, 12.237], [3.541, 3.328, 11.16], [0.072, 7.45, 7.507], [1.223, 1.496, 5.058], [10.085, 6.12, 9.619], [0.277, 1.857, 11.582], [8.544, 4.627, 5.027], [2.908, 9.418, 9.601], [0.797, 4.043, 5.051], [2.951, 1.834, 11.524], [3.434, 2.932, 5.342], [6.88, 10.187, 9.575], [5.918, 7.465, 6.82], [4.088, 4.281, 7.441], [10.306, 6.548, 5.049], [4.148, 7.153, 12.948], [8.363, 1.619, 7.393], [0.286, 5.98, 8.187], [9.63, 3.721, 10.096], [2.669, 10.062, 5.893], [0.013, 7.722, 15.217], [9.507, 0.617, 8.015], [7.537, 9.067, 8.648], [5.611, 6.534, 8.112], [2.092, 7.518, 5.879], [8.942, 9.605, 8.12], [4.738, 3.371, 6.245], [9.092, 5.564, 11.973], [9.594, 1.15, 9.537], [7.131, 2.637, 7.782], [1.788, 3.089, 7.305], [-0.083, 6.87, 13.802], [5.706, 2.26, 7.015], [6.842, 6.506, 5.883], [8.314, 7.965, 12.863], [4.29, 10.281, 9.611], [9.474, 2.239, 10.713], [8.855, 6.516, 13.247], [5.344, 6.515, 10.673], [5.203, 3.381, 11.159], [3.173, 8.129, 10.6], [5.47, 8.957, 11.542], [1.742, 10.4, 10.165], [1.618, 0.883, 11.516], [9.028, 5.181, 10.404], [1.808, 2.898, 5.667], [3.081, 8.616, 6.527], [0.31, 6.523, 16.279], [1.311, 9.61, 22.149], [8.262, 3.302, 17.999], [4.812, 9.608, 22.145], [4.831, 6.082, 18.526], [-0.554, 7.432, 18.048], [3.175, 8.897, 16.532], [3.062, 3.211, 21.711], [1.33, 3.323, 18.292], [3.051, 2.172, 18.032], [6.327, 3.583, 16.427], [1.151, 8.616, 18.023], [3.064, 4.68, 20.32], [6.564, 4.679, 20.329], [4.756, 4.813, 16.955], [1.32, 7.167, 22.094], [1.392, 0.812, 18.475], [-0.439, 4.683, 20.332], [6.561, 3.206, 21.716], [8.322, 8.663, 18.32], [4.762, 0.8, 18.464], [8.311, 7.166, 22.1], [3.052, 7.519, 18.013], [-0.455, 2.245, 17.978], [8.278, 0.445, 14.628], [4.87, 8.564, 18.288], [1.286, 6.062, 18.527], [1.315, 4.359, 22.141], [6.566, 1.954, 20.13], [4.848, 10.026, 16.822], [3.07, 7.208, 20.135], [-0.446, 1.957, 20.134], [-0.371, 3.911, 16.506], [4.814, 5.797, 20.617], [-0.441, 9.929, 20.335], [6.565, 7.207, 20.138], [8.334, 2.961, 14.825], [3.06, 9.928, 20.328], [8.31, 4.358, 22.149], [8.086, 4.581, 16.28], [1.397, 4.819, 16.919], [3.063, 8.459, 21.722], [1.482, 10.145, 16.709], [-0.439, 8.462, 21.729], [8.312, 5.798, 20.625], [4.872, 10.285, 14.59], [4.813, 1.914, 22.081], [6.562, 8.459, 21.725], [3.061, 1.953, 20.129], [8.317, 0.842, 18.466], [6.564, 9.926, 20.331], [4.813, 7.164, 22.095], [8.223, 10.108, 16.78], [-0.44, 3.21, 21.719], [1.019, 8.952, 15.077], [4.813, 11.042, 20.612], [-0.436, 7.209, 20.143], [8.31, 9.61, 22.153], [1.31, 11.046, 20.618], [4.809, 4.356, 22.142], [6.594, 7.451, 17.952], [3.114, 6.116, 16.586], [3.049, 3.623, 16.403], [8.398, 6.038, 18.129], [1.31, 1.918, 22.086], [8.31, 11.046, 20.619], [6.522, 2.232, 18.029], [1.315, 5.799, 20.619], [4.746, 3.355, 18.362], [8.308, 1.915, 22.092], [3.076, 0.894, 16.459], [6.367, 6.067, 16.45], [5.827, 6.315, 14.15], [4.943, 1.029, 14.261], [6.553, 8.854, 16.433], [1.843, 6.072, 12.947], [6.548, 0.848, 16.602], [-0.509, 9.461, 12.749], [8.281, 1.72, 14.666], [8.135, 5.671, 14.44], [-0.382, 0.691, 16.611], [3.232, 3.809, 14.281], [2.82, 8.858, 13.531], [5.013, 2.242, 14.044], [9.264, 8.362, 16.046], [6.671, 9.036, 13.774]]}, "run_times": ["melt and quench of 2 cells with the learned potential PET-MAD, 64 runs (158 atoms): 3,214 to 6,331 s each on 4 vCPUs (AMD EPYC, Intel Xeon).", "r²SCAN relaxation, 126 runs (158 atoms): 135 to 856 s each on 16 vCPUs (AMD EPYC, Intel Xeon).", "HSE06 single point, 4 runs (158 atoms): 378 to 540 s each on 16 vCPUs (AMD EPYC)."]}